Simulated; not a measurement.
{"material": "amorphous Si₅₆Ge₂₅Zn₁₂Ti₇ oxide", "nominal_atomic_percent": {"Ge": 8.68, "O": 65.28, "Si": 19.44, "Ti": 2.43, "Zn": 4.17}, "how_its_cells_were_made": "The learned potential PET-MAD-S 1.6 cooled 6 melts of about 99 atoms (starting temperature 3900 to 4300 K) at 86 to 95 K/ps, with its pressure corrected to DFT's, to 45% of their starting temperature, and then to 300 K in a few ps. VASP, in r²SCAN+rVV10 without spin, then relaxed each glass's atoms and volume at 0 K. Springs kept the hot anions from pairing. So fast a quench leaves more disorder than a real glass has, and the composition may really crystallise or unmix.", "cell": "Number 4 of 6. One cell's values scatter about the glass's.", "atoms_in_the_cell": {"Ge": 8, "O": 64, "Si": 19, "Ti": 3, "Zn": 4}, "structure": {"method": "A learned potential's quench, last relaxed in r²SCAN+rVV10 by our DFT code.", "cubic_cell_side_angstrom": 11.096, "positions_angstrom": {"Ge": [[7.88, 3.6, 8.28], [0.29, 6.49, 9.27], [9.66, 1.17, 7.57], [7.28, 10.97, 6.4], [0.83, 0.68, 5.23], [10.9, 2.22, 2.67], [11.09, 5.02, 3.96], [4.95, 10.07, 8.34]], "O": [[0.14, 8.79, 3.73], [4.18, 9.0, 2.2], [10.09, 5.59, 5.31], [7.25, 6.59, 5.24], [0.24, 0.67, 3.58], [3.12, 5.97, 3.2], [0.76, 5.52, 10.67], [3.49, 9.15, 8.14], [8.49, 9.57, 10.44], [4.03, 5.62, 5.57], [3.65, 9.71, 10.85], [3.92, 3.94, 7.99], [0.25, 5.77, 2.49], [3.68, 6.64, 9.34], [4.44, 0.51, 9.19], [0.83, 2.63, 10.18], [10.32, 0.98, 5.93], [2.6, 6.84, 7.18], [0.07, 3.3, 4.04], [6.65, 1.22, 3.21], [7.44, 5.62, 2.75], [1.92, 0.29, 9.91], [1.99, 10.37, 1.65], [0.16, 5.63, 7.75], [1.31, 7.91, 9.18], [10.3, 8.48, 1.24], [9.83, 7.03, 9.76], [0.24, 7.84, 6.17], [8.29, 4.83, 9.47], [10.66, 0.41, 0.08], [2.72, 4.48, 1.09], [7.32, 7.19, 10.16], [8.0, 0.68, 0.88], [9.41, 2.84, 7.9], [9.15, 1.79, 2.97], [2.46, 7.94, 4.71], [8.94, 7.6, 3.45], [7.33, 3.22, 1.63], [6.76, 2.43, 8.87], [8.3, 6.77, 7.67], [5.62, 10.55, 6.83], [1.39, 1.98, 1.71], [3.23, 0.88, 3.3], [5.07, 4.3, 2.27], [10.99, 0.67, 8.55], [3.6, 1.11, 0.64], [1.37, 10.18, 5.64], [6.46, 8.98, 0.84], [1.38, 5.61, 5.18], [6.71, 3.61, 4.17], [10.58, 3.41, 1.34], [2.98, 3.44, 3.61], [2.23, 7.75, 0.85], [8.32, 0.09, 7.8], [7.37, 4.43, 6.82], [6.16, 9.31, 9.26], [7.2, 1.56, 5.8], [4.77, 2.04, 5.04], [8.06, 10.08, 5.19], [6.28, 7.91, 3.22], [2.16, 1.77, 5.53], [5.76, 6.38, 7.46], [9.2, 10.14, 2.6], [5.07, 6.75, 1.08]], "Si": [[7.74, 1.72, 2.07], [6.62, 4.25, 2.67], [7.48, 6.95, 3.69], [3.5, 4.55, 2.53], [2.87, 6.36, 4.75], [6.32, 2.1, 4.57], [3.3, 2.07, 4.39], [1.07, 8.7, 5.05], [5.49, 8.09, 1.82], [9.92, 8.69, 2.8], [0.5, 1.03, 9.99], [7.17, 6.05, 6.73], [3.41, 0.16, 10.43], [7.07, 8.76, 10.46], [0.18, 6.23, 6.26], [2.79, 7.73, 8.51], [8.41, 6.43, 9.26], [2.96, 9.14, 1.16], [2.52, 0.8, 1.86]], "Ti": [[0.96, 3.81, 0.43], [4.11, 5.62, 7.46], [9.28, 10.45, 0.67]], "Zn": [[4.99, 2.56, 8.5], [9.13, 0.19, 4.21], [3.52, 6.33, 0.14], [0.47, 7.05, 1.11]]}}, "density": {"method": "The volume that VASP's r²SCAN+rVV10 gave after the learned potential's quench.", "known_error": "It was 4% from the measured density (root mean square) in 45 oxide glasses and dense films.", "g_per_cm3": 3.09}, "thermal_conductivity": {"method": "Calculated by the harmonic theory of Allen and Feldman, in r²SCAN+rVV10 without spin, by our plane-wave PAW DFT code. That relaxed the cell's atoms again at its volume, to 0.003 eV/Å, and found its force constants by perturbation theory, at 500 eV and Γ. They were interpolated to 4×4×4 wavevectors, with the long-ranged forces of the Born charges. A mode's diffusivity sums its couplings to the others by the heat flux, and we gave that sum's delta function a Gaussian's standard deviation of 1.4 meV, which is four spacings of the lower half of the modes. The modes have Bose–Einstein statistics, and the structure is frozen at every temperature. Anharmonicity, the long free paths of sound waves, any electrons' heat and a film's interfaces are left out.", "known_error": "It usually reads low, and it failed its check on films. For about 55 bulk oxide glasses at room temperature, it gave a median 0.8 of the measured value, and 0.65 to 1.1 for eight in ten. About a quarter of those were measured as diffusivities, which we multiplied by our own heat capacities. For 19 oxide and nitride films the median was 0.8 too, but that range was 0.5 to 1.6, and it predicted the changes between one laboratory's films no better than assuming none. In–Zn and In–Ga–Zn oxides read 0.45 to 0.75, and no oxide of Hf or Zr could be checked. Other temperatures are nearly unchecked, and the cold values can be much lower still, as Si₃N₄'s was at 100 K.", "at_300_k_w_per_m_k": 0.688, "along_x_y_and_z_at_300_k_w_per_m_k": [0.75, 0.68, 0.632], "by_temperature_w_per_m_k": {"100 K": 0.389, "150 K": 0.511, "200 K": 0.591, "250 K": 0.646, "300 K": 0.688, "400 K": 0.745, "500 K": 0.782, "600 K": 0.805}}, "dielectric_response": {"method": "Perturbation theory in r²SCAN+rVV10 by our DFT code, on a shifted 2×2×2 mesh, with the ions' part from the harmonic modes at Γ. One soft mode can dominate that part in a cell.", "known_error": "These weren't themselves checked against measurements. In 356 oxide cells both constants were a median 2% above those of a method in VASP, whose static constant erred by about 25% against measured oxides. That one was 1.6 to 1.8 times too high for five of nine films with much La or Zr, and only 0.4 to 0.6 of the four highest measured constants, those of Nb₂O₅, SrTa₂O₆, LaLuO₃ and a bismuth borate.", "electronic_dielectric_constant": 2.64, "static_dielectric_constant": 6.86, "mean_born_charges_e": {"Ge": 3.27, "O": -1.7, "Si": 3.31, "Ti": 3.87, "Zn": 2.08}}, "run_times": ["r²SCAN+rVV10 relaxation, perturbation theory with a field and Allen–Feldman sums in our DFT code (98 atoms): 467 s on 16 vCPUs (AMD EPYC)."]}